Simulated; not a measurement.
{"formula": "SrLa2S2F4", "space_group": "I4/mmm", "property": "point defect", "of": {"defect": "La vacancy"}, "method": {"name": "r²SCAN supercell at one k-point, searched from several starting structures in PBEsol, corrected for its size, and set against HSE06's band edges", "program": "VASP 6.6.1, with our DFT code for the band edges and the permittivity, and pydefect 0.10.1 for the correction"}, "notes": ["Charges from +3 to −3 were calculated, in a supercell of 81 atoms whose images lie 12.2 Å apart. There, at one mean-value k-point, away from Γ, VASP relaxed 49 defect structures with PBEsol, and then, with r²SCAN, the best at each charge that the defect held. A relaxation stops, often at its first step in the second functional, once it is predicted to gain under 4 meV more in the first or 8 meV in the second, and that gain is counted. One that runs out of steps may have up to 50 meV left. The size correction (after Kumagai and Oba) uses a static permittivity of 11.3 to 14.9 by axis.", "The remaining notes are on the crystal's structure and ground state.", "The gap in r²SCAN is typically 20 to 30% too narrow, by our tests."], "caution": "Some of these results are doubtful; see the notes after them.", "structure": {"cell": {"a": 4.062, "c": 19.747}, "sites": [["Sr", "2a", 0, 0, 0], ["La", "4e", 0, 0, 0.345], ["S", "4e", 0, 0, 0.1966], ["F", "8g", 0, 0.5, 0.0726]], "relaxed_in": "r²SCAN", "starting_structure": "a calculated one, made by putting other elements into a structure from the Materials Project or the Crystallography Open Database and relaxing it with the learned potential PET-OMat"}, "values": {"host_band_gap_eV": 2.75, "stable_charges": [3, 1, -1, -3], "transition_levels": [{"charges": "+3/+1", "above_valence_band_eV": 0.54, "below_conduction_band_eV": 2.21}, {"charges": "+1/-1", "above_valence_band_eV": 1.21, "below_conduction_band_eV": 1.54}, {"charges": "-1/-3", "above_valence_band_eV": 1.44, "below_conduction_band_eV": 1.31}], "formation_energy_with_fermi_level_at_valence_band_top_eV": {"+3": 0.24, "+2": 0.98, "+1": 1.3, "0": 3.02, "-1": 3.72, "-2": 5.47, "-3": 6.6}, "formation_energy_with_fermi_level_in_mid_gap_eV": 2.34, "growth_for_these_energies": {"favours_the_defect": "most", "chemical_potentials_from_elements_at_0_K_eV": {"La": -6.55}, "in_equilibrium_with": ["elemental S", "solid LaSF from the Materials Project", "solid La₂SF₄ from OQMD"]}, "opposite_growth": {"chemical_potentials_from_elements_at_0_K_eV": {"La": -1.52}, "in_equilibrium_with": ["solid LaSF from the Materials Project", "solid La₂SF₄ from OQMD", "solid LaS from the Materials Project"], "adds_to_formation_energy_eV": 5.03}}, "ground_state": {"method": "r²SCAN", "program": "our DFT code", "energy_above_hull_meV_per_atom": 1, "magnetic_order": "none"}, "notes_on_the_results": {"notes": ["Aligned by the mean electrostatic potential, HSE06's valence-band top lies 0.33 eV below r²SCAN's, and its conduction-band bottom 0.18 eV above r²SCAN's, whose gap is 2.24 eV with the supercell's settings. Unless it is said below, a deep level stays put while those edges move, so its depth changes by that edge's shift.", "The level (+3/+1) takes more than one electron at once (negative U), and there the charge +2 lies 0.21 eV higher. The level (+1/−1) takes more than one electron at once (negative U), and there the charge 0 lies 0.51 eV higher. The level (−1/−3) takes more than one electron at once (negative U), and there the charge −2 lies 0.32 eV higher.", "At a charge of −3, its 4 nearest F (at first 2.60 Å away) move about 0.5 Å outwards, and its 5 nearest S (at first 2.93 to 2.99 Å away) move about 0.1 Å outwards. At a charge of −1, its 4 nearest F (at first 2.60 Å away) move about 0.5 Å outwards, and its 5 nearest S (at first 2.93 to 2.99 Å away) move by up to 0.1 Å outwards and 0.8 Å inwards, and two S have formed a bond of 2.08 Å. At a charge of +1, one S atom nearby moves 2.4 Å, into the empty site, and then has 2 S at 2.07 Å. At a charge of +3, one S atom nearby moves 2.7 Å, into the empty site, and then has 2 S at 2.07 Å, and 5 atoms have between them formed 3 S–S bonds of 2.08 Å.", "The following capture's numbers are only for information, and aren't settled, since its level may in truth be shallow. At a charge of −2 the defect can capture an electron from the conduction-band bottom, which frees 1.62 eV. The atoms then move, by 2.4 amu^½ Å in mass-weighted distance, and give 0.73 eV to phonons, so the emission peaks at 0.89 eV. Of that relaxation, 0.34 eV is the correction for the cell's size, mostly for the ions' polarisation beyond it. The motion and its forces are only those within the cell. By the forces that set off that motion, the phonons' mean energy is 30 meV, and so the Huang–Rhys factor is 24. That makes the band 0.35 eV wide at half its height in the cold, and 0.48 eV at 300 K. The two states' parabolas cross 0.27 eV up, which is the classical barrier to capture without light. Any error in HSE06's gap passes into these energies. This capture is at the level (−2/−3), 1.12 eV above the valence-band top and 1.62 eV below the conduction-band bottom. That isn't among the levels above, since the state at a charge of −2 misses being stable by 0.32 eV where it comes nearest. In that state, with one unpaired electron and 68% of the atoms' spin on one S, its 4 nearest F (at first 2.60 Å away) move about 0.5 Å outwards, and its 5 nearest S (at first 2.93 to 2.99 Å away) move about 0.05 Å outwards.", "At a charge of −1 at least one starting structure didn't settle, or rearranged the whole cell, and is left out. At a charge of −1 or above, the vacancy's holes can bond the anions around it in many ways. So further starting structures brought those anions together, or moved one towards the empty site. The most promising new structures, if any, were also relaxed in r²SCAN, and count where it finds them clearly lower. A still lower one isn't ruled out. Much of the conduction-band bottom lies on La, whose 4f levels r²SCAN misplaces, so the defect's levels are less sure than usual.", "F₂ is taken as no richer than at 1000 K and 1 bar, and all else is at 0 K. With the Fermi level less than 0.55 eV below the conduction-band bottom its energy is below zero, so it would form until it had pushed the Fermi level back.", "The size correction reaches 1.9 eV, so the energy at a charge of −3 is less sure. Only the nearest neighbours are listed, so longer bonds may be left out. HSE06 often makes so wide a gap too narrow, by a few tenths of an eV or, in the widest, by over 2 eV, so levels may lie further from one edge or both than is given, and one just inside the true gap may be missed. The edges' error also passes into the formation energies of charged states, and of those with a shallow or localised carrier."], "on_the_method": {"known_error": "This sort of defect wasn't checked systematically, but donors' levels deeper than 0.1 eV were 0.4 eV from measured ones on average, and anion vacancies' 0.6 eV; formation energies were 0.5 eV off for Schottky and Frenkel pairs, nearly all in halides, and a like calculation of neutral oxygen vacancies was 0.8 eV off."}}, "run_times": {"this_property": ["Our DFT code, r²SCAN single point (9 atoms, 64 k-points): 6 s on 4 vCPUs (Intel Xeon).", "Our DFT code, HSE06 single point with band energies (9 atoms, 64 k-points, bands at 1 k-point): 9.2 min on 16 vCPUs (Intel Xeon).", "Our DFT code, r²SCAN single point with band energies (9 atoms, 147 k-points, bands at 4 k-points): 8 s on 4 vCPUs (Intel Xeon).", "Our DFT code, r²SCAN DFPT Γ-point phonons, permittivity and Born charges with their ground state (9 atoms, 100 k-points, further k-points of its own for the field's response): 20 s on 16 vCPUs (AMD EPYC).", "pydefect, finite-size charge corrections, 51 runs: 1 to 8 s each on 4 vCPUs, summing to 2.1 min.", "Its runs, timed or not, include those on the perfect crystal, and any on an element, but not those behind its hull of competing phases."]}}